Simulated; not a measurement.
{"series": "surface segregation, as the face changes (dopant: Se; its sublattice: anion sites; crystal: GaAs; cover: none)", "what_changes": "the face", "about": "These values are gathered from the members' own records, and the series may have further members that aren't given here. A pair of members is compared in the methods that have both. The methods disagree on it if two put it in opposite orders, each by more than any stated margin, and it's otherwise too close to tell if one is within that margin. Signs are counted likewise. A percentage is null where the mean size is within the margin. Agreement between methods doesn't show that they're right.", "quantities": [{"quantity": "the segregation energy from a deep layer to the lowest site in the outermost layer of the atoms that it replaces, with any cover left in place, in eV", "methods_and_checks": ["Plane-wave PAW DFT on slabs in the DFT code, with no zero-point terms. The structures were relaxed with r²SCAN+rVV10, and any other method is a single point on those. This sort of step missed our check against measurements. Against 6 measured segregation enthalpies on Si(001) and Ge(001), r²SCAN+rVV10 was off by 0.29 eV on average (53% of their mean size), and too low in 4. On the same structures the error was 0.30 eV (53%) in HSE06-D3(BJ), 0.26 eV (47%) in rev-vdW-DF2, 0.28 eV (51%) in RPBE. Of 9 differences over 0.3 eV between those cases, r²SCAN+rVV10 had the right sign in 8, and was off by 0.39 eV (72%) on average. The references are all one laboratory's, from growth that may not have reached equilibrium, and no compound was checked. RPBE has no dispersion term, so can put a state that dispersion binds, as it does a large adsorbed molecule, far too high. The methods' agreement is therefore also counted without it. "], "members": [{"member": "(001)-c(4×4)β", "note": "Its own record lists a doubt.", "r²SCAN+rVV10": -0.08, "HSE06-D3(BJ)": -0.12, "rev-vdW-DF2": -0.01, "RPBE": 0.03}, {"member": "(001)-β2(2×4)", "note": "Its own record lists a doubt. Its deep reference's carrier is trapped far from the dopant, so the value depends on that depth.", "r²SCAN+rVV10": -0.57, "HSE06-D3(BJ)": -0.66, "rev-vdW-DF2": -0.43, "RPBE": -0.39}, {"member": "(110)", "note": "Its own record lists a doubt. On a finer k-mesh, r²SCAN+rVV10 gives -0.86 eV. The program warned of one of its states in HSE06-D3(BJ).", "r²SCAN+rVV10": -0.94, "HSE06-D3(BJ)": -0.99, "rev-vdW-DF2": -0.78, "RPBE": -0.79}, {"member": "(111)A-2×2", "note": "Its own record lists a doubt. On a finer k-mesh, r²SCAN+rVV10 gives -0.55 eV.", "r²SCAN+rVV10": -0.59, "HSE06-D3(BJ)": -0.63, "rev-vdW-DF2": -0.37, "RPBE": -0.46}, {"member": "(111)B-2×2", "note": "Its own record lists a doubt. On a finer k-mesh, r²SCAN+rVV10 gives -0.07 eV.", "r²SCAN+rVV10": -0.12, "HSE06-D3(BJ)": -0.27, "rev-vdW-DF2": 0.2, "RPBE": 0.22}], "agreement": {"margin": 0.03, "all methods but RPBE": {"on_each_member's_sign": {"agree": 3, "disagree": 1, "too_close_to_tell": 1}, "on_each_pair's_order": {"agree": 8, "disagree": 1, "too_close_to_tell": 1}}, "all methods": {"on_each_member's_sign": {"agree": 3, "disagree": 1, "too_close_to_tell": 1}, "on_each_pair's_order": {"agree": 8, "disagree": 2}}, "HSE06-D3(BJ) against r²SCAN+rVV10": {"on_each_member's_sign": {"agree": 5, "disagree": 0}, "on_each_pair's_order": {"agree": 9, "disagree": 0, "too_close_to_tell": 1}, "mean_difference": -0.074, "mean_absolute_difference_as_percent_of_the_mean_size": 16.1, "mean_absolute_difference_in_changes_between_members_as_percent_of_their_mean_size": 12.3}, "rev-vdW-DF2 against r²SCAN+rVV10": {"on_each_member's_sign": {"agree": 3, "disagree": 1, "too_close_to_tell": 1}, "on_each_pair's_order": {"agree": 8, "disagree": 1, "too_close_to_tell": 1}, "mean_difference": 0.182, "mean_absolute_difference_as_percent_of_the_mean_size": 39.6, "mean_absolute_difference_in_changes_between_members_as_percent_of_their_mean_size": 26.5}, "RPBE against r²SCAN+rVV10": {"on_each_member's_sign": {"agree": 3, "disagree": 1, "too_close_to_tell": 1}, "on_each_pair's_order": {"agree": 8, "disagree": 1, "too_close_to_tell": 1}, "mean_difference": 0.182, "mean_absolute_difference_as_percent_of_the_mean_size": 39.6, "mean_absolute_difference_in_changes_between_members_as_percent_of_their_mean_size": 23.3}}}, {"quantity": "the segregation energy from a deep layer to the lowest site in the second outermost layer of the atoms that it replaces, with any cover left in place, in eV", "methods_and_checks": ["Plane-wave PAW DFT on slabs in the DFT code, with no zero-point terms. The structures were relaxed with r²SCAN+rVV10, and any other method is a single point on those. This sort of step missed our check against measurements. Against 6 measured segregation enthalpies on Si(001) and Ge(001), r²SCAN+rVV10 was off by 0.29 eV on average (53% of their mean size), and too low in 4. On the same structures the error was 0.30 eV (53%) in HSE06-D3(BJ), 0.26 eV (47%) in rev-vdW-DF2, 0.28 eV (51%) in RPBE. Of 9 differences over 0.3 eV between those cases, r²SCAN+rVV10 had the right sign in 8, and was off by 0.39 eV (72%) on average. The references are all one laboratory's, from growth that may not have reached equilibrium, and no compound was checked. RPBE has no dispersion term, so can put a state that dispersion binds, as it does a large adsorbed molecule, far too high. The methods' agreement is therefore also counted without it. "], "members": [{"member": "(001)-c(4×4)β", "note": "Its own record lists a doubt.", "r²SCAN+rVV10": -0.86, "HSE06-D3(BJ)": -0.98, "rev-vdW-DF2": -0.55, "RPBE": -0.6}, {"member": "(001)-β2(2×4)", "note": "Its own record lists a doubt. Its deep reference's carrier is trapped far from the dopant, so the value depends on that depth.", "r²SCAN+rVV10": -0.98, "HSE06-D3(BJ)": -1.07, "rev-vdW-DF2": -0.65, "RPBE": -0.65}, {"member": "(110)", "note": "Its own record lists a doubt. On a finer k-mesh, r²SCAN+rVV10 gives -0.33 eV. The program warned of one of its states in HSE06-D3(BJ).", "r²SCAN+rVV10": -0.41, "HSE06-D3(BJ)": -0.41, "rev-vdW-DF2": -0.36, "RPBE": -0.39}, {"member": "(111)A-2×2", "note": "Its own record lists a doubt. On a finer k-mesh, r²SCAN+rVV10 gives -0.15 eV. The program warned of one of its states in HSE06-D3(BJ).", "r²SCAN+rVV10": -0.12, "HSE06-D3(BJ)": -0.15, "rev-vdW-DF2": -0.09, "RPBE": -0.1}, {"member": "(111)B-2×2", "note": "Its own record lists a doubt. On a finer k-mesh, r²SCAN+rVV10 gives -0.58 eV.", "r²SCAN+rVV10": -0.63, "HSE06-D3(BJ)": -0.77, "rev-vdW-DF2": -0.28, "RPBE": -0.33}], "agreement": {"margin": 0.03, "all methods but RPBE": {"on_each_member's_sign": {"agree": 5, "disagree": 0}, "on_each_pair's_order": {"agree": 9, "disagree": 1}}, "all methods": {"on_each_member's_sign": {"agree": 5, "disagree": 0}, "on_each_pair's_order": {"agree": 9, "disagree": 1}}, "HSE06-D3(BJ) against r²SCAN+rVV10": {"on_each_member's_sign": {"agree": 5, "disagree": 0}, "on_each_pair's_order": {"agree": 10, "disagree": 0}, "mean_difference": -0.076, "mean_absolute_difference_as_percent_of_the_mean_size": 12.7, "mean_absolute_difference_in_changes_between_members_as_percent_of_their_mean_size": 17.1}, "rev-vdW-DF2 against r²SCAN+rVV10": {"on_each_member's_sign": {"agree": 5, "disagree": 0}, "on_each_pair's_order": {"agree": 9, "disagree": 1}, "mean_difference": 0.214, "mean_absolute_difference_as_percent_of_the_mean_size": 35.7, "mean_absolute_difference_in_changes_between_members_as_percent_of_their_mean_size": 42.4}, "RPBE against r²SCAN+rVV10": {"on_each_member's_sign": {"agree": 5, "disagree": 0}, "on_each_pair's_order": {"agree": 9, "disagree": 1}, "mean_difference": 0.186, "mean_absolute_difference_as_percent_of_the_mean_size": 31.0, "mean_absolute_difference_in_changes_between_members_as_percent_of_their_mean_size": 41.5}}}]}